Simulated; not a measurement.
{"formula": "Zn2GeAs4", "space_group": "Pnma", "property": "band gap under pressure", "method": {"name": "r²SCAN, from cells of slightly less and more volume with the shape and atoms relaxed, at 0 K", "program": "dft", "known_error": "In our tests of r²SCAN on nine mostly stiff crystals without moments, the gap's dE/d ln V was on average 1.0 eV from the measured one and its dE/dP 7 meV per GPa, though a soft crystal's error per GPa can be many times that."}, "caution": "Some of these results are doubtful; see the notes after them.", "values": {"gap_slope_with_pressure_meV_per_GPa": 2.4, "gap_slope_with_log_volume_eV": -0.14, "least_direct_gap_slope_with_log_volume_eV": -1.41, "hydrostatic_bulk_modulus_GPa": 58.7}, "structure": {"cell": {"a": 6.918, "b": 7.42, "c": 11.838}, "sites": [["Zn", "8d", 0.0913, 0.012, 0.1257], ["Ge", "4c", 0.4172, 0.25, 0.9149], ["As", "4c", 0.0761, 0.25, 0.9711], ["As", "4c", 0.1104, 0.25, 0.4124], ["As", "8d", 0.0613, 0.5079, 0.6844]], "relaxed_in": "r²SCAN", "starting_structure": "a guess, made by putting other elements into another crystal's structure, and relaxing or resizing it with learned potentials"}, "ground_state": {"method": "r²SCAN", "program": "dft", "energy_above_hull_meV_per_atom": 59, "band_gap_eV": 0.64, "magnetic_order": "none"}, "notes_on_the_results": {"notes": ["With 2% less and more volume (steps of 0.02 in ln V), and the shape and atoms relaxed, the pressure changes by +1.22 and −1.13 GPa, which is a bulk modulus of 58.7 GPa. Each 1% of volume changes a by 0.40%, b by 0.30% and c by 0.30%.", "The r²SCAN gap changes by +2 meV when squeezed and by −4 meV when stretched, so dE/d ln V is −0.14 eV and dE/dP is 2.4 meV per GPa.", "The least direct gap changes by +29 meV when squeezed and by −28 meV when stretched, so its dE/d ln V is −1.41 eV and its dE/dP is 24.0 meV per GPa.", "A slope of under 1 eV in the volume is within the method's error, so even its sign is unsure.", "The remaining notes are on the crystal's structure and ground state.", "At its size, the gap in r²SCAN is typically 20 to 40% too narrow, by our tests, and can be under half the real one."]}, "run_times": {"this_property": ["r²SCAN relaxation in a fixed cell, 6 runs (28 atoms, 72 k-points): from 31 s (3 steps) to 48 s (5 steps) on 16 vCPUs (AMD EPYC), summing to 3.9 min.", "r²SCAN single point with band energies, 3 runs (28 atoms, 36 k-points, bands at 36 k-points): 20 to 22 s each on 16 vCPUs (AMD EPYC), summing to 63 s.", "Together these used 79 vCPU-minutes."]}}